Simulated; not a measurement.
{"formula": "Zr3PdPt2Al3", "space_group": "P-62m", "property": "optical response and colour of a metal", "method": {"name": "r²SCAN", "program": "dft", "known_error": "In our tests on 21 metals, its reflectance near 633 nm missed the measured one by 4 percentage points in the median, but by 19 to 28 in copper, TiN and AuAl₂, and in an earlier test by 38 in VN."}, "notes": ["The spectrum is that of independent particles, without local fields or spin–orbit coupling. The free electrons' damping isn't calculated, but taken as 0.1 eV. The transitions between bands are smeared by 0.1 eV, and their lifetimes, which would smooth peaks and dips, are left out.", "A reflectance is a flat surface's at normal incidence, and the colour is that of its mirror reflection in daylight. They and ε are means over polarisations. The film is free-standing and has that mean ε, and the sunlight is AM1.5G. The sphere is far smaller than the wavelength, and a value for a range is a mean over photon energy.", "The lowest plasmon is taken as the first energy at which ε₁ rises through zero with an ε₂ under 2, or under 5 if that zero is sharp. The strongest peak of energy loss can lie far higher. Over 8 eV ε₁ often grazes zero, so the plasmon can be many eV wide, and another zero could have counted. Its energy hasn't been tested against measurement."], "caution": "Some of these results are doubtful; see the notes after them.", "structure": {"cell": {"a": 7.14, "c": 3.613}, "sites": [["Zr", "3f", 0.406, 0, 0], ["Pd", "1a", 0, 0, 0], ["Pt", "2d", "1/3", "2/3", 0.5], ["Al", "3g", 0.7447, 0, 0.5]], "relaxed_in": "r²SCAN", "starting_structure": "a calculated one from the Open Quantum Materials Database"}, "values": {"unscreened_plasma_energy_of_free_electrons_eV": 3.08, "least_unscreened_plasma_energy_over_polarisations_eV": 0.93, "polarisation_of_plasmon_and_onset": "along c", "lowest_plasmon_eV": 16.16, "interband_onset_eV": null, "reflectance_percent": {"450 nm": 52, "550 nm": 57, "633 nm": 59, "650 nm": 58}, "permittivity_at_633_nm": {"ε1": 5.4, "ε2": 33}, "interband_ε2": {"0.5 eV": 11, "0.75 eV": 29, "1 eV": 35, "1.25 eV": 25, "1.5 eV": 26, "2 eV": 32, "3 eV": 12, "5 eV": 13}, "colour_CIELAB": {"L*": 81, "a*": -1, "b*": 5, "C*": 5}, "sunlight_absorbed_by_an_opaque_piece_percent": 44, "daylight_through_a_10_nm_film_percent": 17, "width_of_hyperbolic_range_eV": 0.35, "absorption_of_a_small_sphere_in_water_um2_per_um3": {"400 to 700 nm": 14, "700 to 1350 nm": 4.0}, "mean_interband_ε2_from_800_to_2500_nm": 27}, "ground_state": {"method": "r²SCAN", "program": "dft", "energy_above_hull_meV_per_atom": 0, "magnetic_order": "none"}, "notes_on_the_results": {"notes": ["The free electrons' plasma energy is 3.08 eV (0.9 across c and 5.2 along c). The plasmon is given for light polarised along c, where the crystal conducts best. That polarisation's ε₁ first rises through zero at 1.26 eV, but with an ε₂ of 18 that is too damped to count as a plasmon. The lowest zero that is sharp, or has little loss, is the plasmon at 16.16 eV.", "Up to 8 eV, the mean ε₂ of the transitions between bands has local peaks of 35 at 1.0 eV, 33 at 1.9 eV and 13 at 5.0 eV. For light polarised along c, the ε₂ of the transitions between bands is already over 1 at 0.3 eV, the lowest energy that is looked at, so no onset is given. A clear window, in which it stays under 1 just above the plasmon, is looked for only where the plasmon lies under 5 eV.", "At 633 nm, depending on the polarisation, it reflects 60% across c and 58% along c, a contrast of 2 points.", "The absorption of a small sphere of it in water has no strong, clear peak between 0.5 and 5 eV, but rises to 40 μm² per μm³ by 5 eV. The sphere's plasmon needs ε₁ near −3.5 and a small ε₂.", "From 0.3 eV, the lowest energy that is looked at, to 0.65 eV the crystal is hyperbolic: ε₁ is negative for one polarisation and positive for another, and in both larger in size than ε₂. The loss matters least at 0.44 eV, where ε is 47 + 12i across c and −101 + 37i along c. Its upper end is set by the negative ε₁, and just beyond it ε is −22 + 24i along c.", "Its free electrons move almost only along one direction. Such a metal often opens a gap by a Peierls distortion, which needs a larger cell or less symmetry than the relaxation allows."]}, "run_times": {"this_property": ["r²SCAN single point with independent-particle optics (9 atoms, 432 k-points, 129 bands, k·p interpolation between the k-points): 94 s on 4 vCPUs (AMD EPYC)."]}}